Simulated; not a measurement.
{"series": "Guests put into the same voids of amorphous Ti₃₅Al₁₅N₅₀, in which only the guest changes", "guest": "Ti", "host": "amorphous Ti₃₅Al₁₅N₅₀", "what": "One extra Ti atom, put in turn into each cell's roomiest void and the roomiest that lies 4.5 Å or more from that, and the lowest way that was found out of the place in which it comes to rest. That can be the site of a host atom, which it has pushed away. These are single hops, often uphill or with neighbours moving too, and not a path across the film.", "method": "Plane-wave PAW DFT in our DFT code, in neutral cells at the host's own lattice, with a Gaussian smearing of 0.1 eV and no vibrational terms. r²SCAN relaxed the atoms to about 0.025 eV/Å, and ran climbing-image elastic bands to 0.06, at the one k-point (¼, ¼, ¼) and without the program's default test that a top has only one unstable direction. Its energies are single points with a search for lower electronic states, on a shifted 2×2×2 mesh, with a smooth cutoff centred on 510 eV, and are extrapolated to no smearing. PBEsol and RPBE have the same structures, scaled to the host's volume in that functional, with no relaxation or search of their own, so a very low barrier can come out negative. They start from r²SCAN's state, or for a foreign guest from V to Ni afresh, with a moment on it.", "search": "The learned potential PET-MAD-S 1.6 let the guest fall, up to six times, to any lower state that it found within 2 Å or behind a barrier under 0.3 eV. It then pulled it in up to 16 directions until it rested in a well 2 Å or more away, and relaxed up to six of those paths. r²SCAN ran up to four of the lowest. From r²SCAN's start, another learned potential then made bands to up to 32 points around the guest, and r²SCAN ran up to three of the lowest. Where r²SCAN met a lower start, both searches proposed again from there, for up to six rounds in all. r²SCAN's lowest band from the last start that moves the guest 1.8 Å or more is given, with any that ends in a well preferred.", "definitions": "The solution energy is the cell's with the guest, less the host's and that of an atom of the guest's element. Where the host relaxed to a lower state once the guest was taken out, that state is the reference (host_settled_by_eV). The barrier is the path's top over its start, and the top over the element is the sum of those two. Any settling of the glass along the path counts in its top and end. An element's reference is its crystal, relaxed in each functional: hexagonal close-packed Ti. A rate is (kT/h) exp(−barrier/kT), with that prefactor assumed, for a guest that is already at the start. It ignores the hop back, and so is no rate of diffusion. Neighbours lie within 0.45 Å of the sum of the two covalent radii. Charges and volumes are Bader's, and are null where the program warned of unstable basins at or beside the guest, and for Be, whose charges proved erratic. Moments are Hirshfeld's, and in a host that is otherwise no magnet a small one on the cell alone may be an artefact. atoms_near lists those within 3.6 Å of the guest, by their x, y and z from it in Å. band is at the one k-point, and gives each image's distance of the guest from its start in Å, and its energy in eV. Of the other bands, an unfinished one was usually stopped as too high, so its top is no saddle, and one to no well ends under 0.05 eV below its top. band's_warnings are the program's own codes. estimated_change_at_a_relaxed_volume_eV comes from the pressures and the bulk modulus, and isn't included in any value.", "lab_check": "This missed its check. It rests on three loose measurements of Cu's activation energy, with a mark of 25% on average. The last probably includes the energy of solution, and our mean top over the element is 58% under it. We found no value that we could use for amorphous Ta–N, Ta–Si–N, Ti–Si–N, W–N or a carbide. In 32 scored cases in metallic glasses the same barrier was on average 53% off, and too low in all. So these single hops' barriers and rates shouldn't be taken for those of long-range diffusion. No solution energy was checked.", "known_errors": "Sites differ, so in nitrides and carbides a case's mean solution energy has a standard error of about 0.24 eV (34% of its typical size), and its mean barrier one of 0.23 eV (18%). In other hosts those are 0.16 eV (26%) and 0.18 eV (16%). A missed path leaves a barrier too high, and a missed site leaves a solution energy too high and usually its barrier too low. A settling of the glass that no run exposed counts as binding, and leaves a solution energy too low. The later rounds of the search lowered the first round's top by over 0.1 eV in 161 of 791 voids. In 5% of hops the motion across the top is chiefly the host's, so the barrier of the guest's own step may differ. In 15 cases, a search twice as hard from another seed moved 90 solution energies by a mean of 0.24 eV (31% of their mean size): 22 down and 14 up by over 0.1 eV, and at worst by 2.0. It moved 88 barriers by a mean of 0.29 eV (22% of their mean size): 22 down and 24 up by over 0.1 eV, and at worst by 2.5. It moved those 15 cases' mean barriers by a mean of 0.16 eV (12% of their mean size). Going from the one k-point to the mesh moved 1309 barriers of voids and vacancies by a mean of 0.05 eV (5% of their mean size), and a 3×3×3 mesh then moved 16 voids' barriers by a mean of 0.02 eV (1% of their mean size). VASP's r²SCAN, on the same structures, differed from 23 barriers by a mean of 0.005 eV (0.5% of their mean size). The test of a top's order left 13 voids' barriers unchanged, 12 of them in metallic glasses. Three more, in trial cells of nitrides, gave no comparison, as the repeat found a lower start. No larger cell was tried.", "the_host": {"cells": "3 periodic cells with no surface, chosen from four or five for a low energy and no strong Bragg peak, though so small a cell can be partly ordered or demixed. Learned potentials quenched them from the melt (NEP89, under 1 GPa, at about 400 K/ps; PET-MAD-S 1.6 at about 200 K/ps), with springs to keep hot anions from pairing. The learned PET-MAD-S 1.6 annealed each briefly and kept whichever of 430 or more local disturbances, swaps of unlike atoms among them, lowered it, and r²SCAN relaxed it to about zero stress. Such a glass can still settle further, and a deposited film can be more porous, less pure or crystalline.", "atoms_in_a_cell": {"Al": 18, "N": 60, "Ti": 42}, "in_r²SCAN_without_spin": {"density_g_cm3": 4.16, "one_cell's_rough_bulk_modulus_GPa": 170, "states_at_the_Fermi_level_per_eV_and_atom": 0.29, "mean_Bader_charges_e": {"Al": 2.34, "N": -1.94, "Ti": 1.77}}}, "over_the_voids": {"solution_energy_eV": {"count": 6, "mean": {"PBEsol": -1.63, "RPBE": -0.9}, "r²SCAN's_range": [-2.41, -0.31], "r²SCAN's_standard_error": 0.3, "methods'_agreement_beyond_0.05_eV": {"on_each_member's_sign": {"agree": 6, "disagree": 0}, "on_each_pair's_order": {"agree": 13, "disagree": 0, "too_close_to_tell": 2}}}, "barrier_eV": {"count": 6, "mean": {"r²SCAN": 2.07, "PBEsol": 1.99, "RPBE": 1.86}, "r²SCAN's_range": [2.92], "r²SCAN's_standard_error": 0.21, "methods'_agreement_beyond_0.05_eV": {"on_each_member's_sign": {"agree": 6, "disagree": 0}, "on_each_pair's_order": {"agree": 11, "disagree": 3, "too_close_to_tell": 1}}}, "top_over_the_element_eV": {"count": 6, "mean": {"r²SCAN": 0.96, "PBEsol": 0.35, "RPBE": 0.96}, "r²SCAN's_range": [0.2, 1.81], "r²SCAN's_standard_error": 0.27, "methods'_agreement_beyond_0.05_eV": {"on_each_member's_sign": {"agree": 4, "disagree": 1, "too_close_to_tell": 1}, "on_each_pair's_order": {"agree": 13, "disagree": 1, "too_close_to_tell": 1}}}}, "voids": [{"cell": 1, "doubts": ["Some of these results are doubtful; see the notes after them."], "barrier_eV": {"PBEsol": 1.44, "RPBE": 1.32}, "end_over_start_eV": {"PBEsol": 0.01, "RPBE": 0.38}, "log10_of_the_hop's_rate_per_s": {"100 °C": {"r²SCAN": -7.8, "PBEsol": -6.6, "RPBE": -5.0, "spread": 2.8}, "400 °C": {"r²SCAN": 1.7, "PBEsol": 2.4, "RPBE": 3.2, "spread": 1.5}}, "host_settled_by_eV": {"r²SCAN": 0.51}, "in_r²SCAN": {"start's_distance_from_the_void_Å": 0.6, "at_the_start": {"neighbours": {"Al": {"count": 2, "shortest_Å": 3.08, "mean_Å": 3.08}, "N": {"count": 4, "shortest_Å": 1.94, "mean_Å": 2.02}, "Ti": {"count": 5, "shortest_Å": 2.84, "mean_Å": 2.96}}, "charge_e": 1.87, "volume_Å³": 9.0, "moment_μB": 0.0, "cell's_moment_μB": 0.8}, "host_atoms_displaced_over_1_Å_at_the_start": {"Ti": 2}, "rise_in_the_cell's_pressure_on_insertion_GPa": 0.35, "estimated_change_at_a_relaxed_volume_eV": {"solution_energy": 0.02, "barrier": 0.03}, "at_the_top": {"neighbours": {"Al": {"count": 2, "shortest_Å": 2.74, "mean_Å": 2.83}, "N": {"count": 4, "shortest_Å": 1.94, "mean_Å": 2.0}, "Ti": {"count": 4, "shortest_Å": 2.55, "mean_Å": 3.14}}, "charge_e": 1.8, "volume_Å³": 9.7, "moment_μB": 0.0}, "moving_most_across_the_top": "Ti, 2.5 Å from the guest", "at_the_end": {"neighbours": {"Al": {"count": 2, "shortest_Å": 2.64, "mean_Å": 2.73}, "N": {"count": 5, "shortest_Å": 1.97, "mean_Å": 2.13}, "Ti": {"count": 2, "shortest_Å": 2.66, "mean_Å": 2.89}}, "charge_e": 1.77, "volume_Å³": 9.8, "moment_μB": 0.0, "cell's_moment_μB": 0.2}, "jump_Å": 2.07, "neighbours_left_behind": 6, "other_atoms_that_moved_over_1_Å": ["Ti 1.9", "Ti 1.6", "Ti 1.2", "N 1.2"], "band": [[0.0, 0.0], [0.1, 0.07], [0.1, 0.6], [0.1, 0.45], [0.6, 1.02], [1.2, 1.0], [1.5, 1.49], [1.6, 1.11], [1.9, 0.64], [2.1, 0.45]], "other_bands'_tops_eV": ["1.49", "1.92", "1.92", "2.32 (unfinished)"], "moved_with_spin": false, "rise_in_the_cell's_pressure_from_start_to_top_GPa": 0.9}, "notes_on_the_results": {"doubts": ["The host settled by 0.5 eV around this guest, so its cell is no longer quite the one that other guests met."]}}, {"cell": 1, "solution_energy_eV": {"r²SCAN": -1.36, "PBEsol": -1.66, "RPBE": -1.16}, "barrier_eV": {"r²SCAN": 1.56, "PBEsol": 1.22, "RPBE": 1.47}, "top_over_the_element_eV": {"r²SCAN": 0.2, "RPBE": 0.31}, "end_over_start_eV": {"r²SCAN": 0.5, "PBEsol": 0.21, "RPBE": 0.5}, "log10_of_the_hop's_rate_per_s": {"100 °C": {"r²SCAN": -8.2, "PBEsol": -3.6, "RPBE": -6.9, "spread": 4.6}, "400 °C": {"r²SCAN": 1.5, "PBEsol": 4.0, "RPBE": 2.2, "spread": 2.5}}, "in_r²SCAN": {"start's_distance_from_the_void_Å": 1.2, "at_the_start": {"neighbours": {"Al": {"count": 2, "shortest_Å": 2.56, "mean_Å": 2.87}, "N": {"count": 5, "shortest_Å": 2.0, "mean_Å": 2.18}, "Ti": {"count": 7, "shortest_Å": 2.58, "mean_Å": 3.13}}, "charge_e": 1.5, "volume_Å³": 10.6, "moment_μB": 0.4, "cell's_moment_μB": 0.2, "moment's_size_in_each_method_μB": {"r²SCAN": 0.4, "PBEsol": 0.0, "RPBE": 0.0}}, "host_atoms_displaced_over_1_Å_at_the_start": {}, "rise_in_the_cell's_pressure_on_insertion_GPa": 0.89, "estimated_change_at_a_relaxed_volume_eV": {"solution_energy": -0.04, "barrier": 0.03}, "at_the_top": {"neighbours": {"Al": {"count": 5, "shortest_Å": 2.58, "mean_Å": 2.73}, "N": {"count": 6, "shortest_Å": 1.93, "mean_Å": 2.16}, "Ti": {"count": 3, "shortest_Å": 2.95, "mean_Å": 3.04}}, "charge_e": 1.89, "volume_Å³": 7.9, "moment_μB": 0.1, "cell's_moment_μB": 0.8}, "moving_most_across_the_top": "Ti, 3.1 Å from the guest", "at_the_end": {"neighbours": {"Al": {"count": 6, "shortest_Å": 2.59, "mean_Å": 2.77}, "N": {"count": 6, "shortest_Å": 1.94, "mean_Å": 2.13}, "Ti": {"count": 3, "shortest_Å": 2.96, "mean_Å": 2.98}}, "charge_e": 1.92, "volume_Å³": 7.5, "moment_μB": 0.0, "cell's_moment_μB": 1.0}, "jump_Å": 2.16, "neighbours_left_behind": 7, "other_atoms_that_moved_over_1_Å": ["Ti 1.5", "Ti 1.1"], "band": [[0.0, 0.0], [0.6, 0.64], [1.2, 1.08], [1.7, 1.24], [1.7, 1.42], [1.8, 1.31], [1.9, 1.6], [2.0, 1.46], [2.1, 1.16], [2.1, 0.76], [2.2, 0.56]], "other_bands'_tops_eV": ["2.26 (unfinished)", "2.33 (unfinished)", "2.86 (unfinished)", "2.95 (unfinished)"], "moved_with_spin": false, "rise_in_the_cell's_pressure_from_start_to_top_GPa": -0.53}}, {"cell": 2, "solution_energy_eV": {"r²SCAN": -0.31, "PBEsol": -0.92, "RPBE": -0.22}, "barrier_eV": {"r²SCAN": 1.96, "PBEsol": 2.08, "RPBE": 1.83}, "top_over_the_element_eV": {"r²SCAN": 1.65, "PBEsol": 1.16, "RPBE": 1.62}, "end_over_start_eV": {"r²SCAN": 1.47, "PBEsol": 1.31, "RPBE": 1.17}, "log10_of_the_hop's_rate_per_s": {"100 °C": {"r²SCAN": -13.5, "PBEsol": -15.2, "RPBE": -11.9, "spread": 3.3}, "400 °C": {"r²SCAN": -1.5, "PBEsol": -2.4, "RPBE": -0.6, "spread": 1.8}}, "in_r²SCAN": {"start's_distance_from_the_void_Å": 1.5, "at_the_start": {"neighbours": {"Al": {"count": 1, "shortest_Å": 2.85, "mean_Å": 2.85}, "N": {"count": 5, "shortest_Å": 2.01, "mean_Å": 2.06}, "Ti": {"count": 5, "shortest_Å": 2.63, "mean_Å": 2.99}}, "charge_e": 1.87, "volume_Å³": 8.8, "moment_μB": 0.0, "cell's_moment_μB": 1.6}, "host_atoms_displaced_over_1_Å_at_the_start": {"Al": 1, "Ti": 1}, "rise_in_the_cell's_pressure_on_insertion_GPa": 0.83, "estimated_change_at_a_relaxed_volume_eV": {"solution_energy": -0.02, "barrier": -0.03}, "at_the_top": {"neighbours": {"Al": {"count": 3, "shortest_Å": 2.83, "mean_Å": 2.88}, "N": {"count": 4, "shortest_Å": 2.0, "mean_Å": 2.06}, "Ti": {"count": 4, "shortest_Å": 2.67, "mean_Å": 3.07}}, "charge_e": 1.8, "volume_Å³": 9.4, "moment_μB": 0.3, "cell's_moment_μB": 3.2, "moment's_size_in_each_method_μB": {"r²SCAN": 0.3, "PBEsol": 0.0, "RPBE": 0.1}}, "moving_most_across_the_top": "the guest", "at_the_end": {"neighbours": {"Al": {"count": 3, "shortest_Å": 2.55, "mean_Å": 2.81}, "N": {"count": 4, "shortest_Å": 1.91, "mean_Å": 1.99}, "Ti": {"count": 4, "shortest_Å": 2.73, "mean_Å": 2.93}}, "charge_e": 1.76, "volume_Å³": 9.2, "moment_μB": 0.0}, "jump_Å": 2.57, "neighbours_left_behind": 7, "other_atoms_that_moved_over_1_Å": ["N 1.2"], "band": [[0.0, 0.0], [0.1, 0.47], [0.6, 1.08], [1.3, 1.9], [1.8, 2.0], [2.3, 1.76], [2.5, 1.56], [2.6, 1.46]], "other_bands'_tops_eV": ["2.00", "2.00", "2.26 (unfinished)", "2.34 (unfinished)"], "moved_with_spin": false, "rise_in_the_cell's_pressure_from_start_to_top_GPa": 0.54}}, {"cell": 2, "doubts": ["Some of these results are doubtful; see the notes after them."], "solution_energy_eV": {"PBEsol": -1.23, "RPBE": -0.34}, "barrier_eV": {"r²SCAN": 2.3, "PBEsol": 2.35, "RPBE": 1.88}, "top_over_the_element_eV": {"r²SCAN": 1.81, "PBEsol": 1.11, "RPBE": 1.54}, "end_over_start_eV": {"r²SCAN": 2.26, "PBEsol": 2.38, "RPBE": 1.97}, "log10_of_the_hop's_rate_per_s": {"100 °C": {"r²SCAN": -18.1, "PBEsol": -18.8, "RPBE": -12.5, "spread": 6.3}, "400 °C": {"r²SCAN": -4.1, "PBEsol": -4.4, "RPBE": -0.9, "spread": 3.5}}, "in_r²SCAN": {"start's_distance_from_the_void_Å": 3.1, "at_the_start": {"neighbours": {"Al": {"count": 3, "shortest_Å": 2.86, "mean_Å": 2.88}, "N": {"count": 6, "shortest_Å": 2.04, "mean_Å": 2.17}, "Ti": {"count": 6, "shortest_Å": 2.83, "mean_Å": 2.92}}, "charge_e": 1.85, "volume_Å³": 8.1, "moment_μB": 0.1, "cell's_moment_μB": 1.4, "atoms_near": "N -0.74 1.77 0.72; N 0.67 -1.94 -0.21; N 1.86 0.42 0.82; N -1.71 -0.37 -1.20; N 0.78 1.00 -1.97; N -1.19 -0.76 1.90; Ti 2.55 -1.14 -0.46; Al -0.99 0.68 -2.59; Al -2.70 -0.84 0.59; Al -1.31 1.03 2.38; Ti 1.02 2.19 1.61; Ti -0.99 -2.24 -1.59; Ti -0.58 -2.61 1.22; Ti -0.22 2.74 -1.11; Ti 2.33 1.61 -0.91; Al 2.45 -1.08 2.08; N -2.28 -2.70 0.02; N 1.56 3.24 0.04"}, "host_atoms_displaced_over_1_Å_at_the_start": {"N": 6, "Ti": 1}, "rise_in_the_cell's_pressure_on_insertion_GPa": -0.47, "estimated_change_at_a_relaxed_volume_eV": {"solution_energy": 0.0, "barrier": -0.07}, "at_the_top": {"neighbours": {"Al": {"count": 3, "shortest_Å": 2.67, "mean_Å": 2.75}, "N": {"count": 4, "shortest_Å": 1.91, "mean_Å": 2.0}, "Ti": {"count": 5, "shortest_Å": 2.64, "mean_Å": 3.01}}, "charge_e": null, "moment_μB": 0.1, "cell's_moment_μB": 0.5}, "moving_most_across_the_top": "N, 2.8 Å from the guest", "at_the_end": {"neighbours": {"Al": {"count": 4, "shortest_Å": 2.53, "mean_Å": 2.93}, "N": {"count": 5, "shortest_Å": 1.88, "mean_Å": 2.14}, "Ti": {"count": 3, "shortest_Å": 2.62, "mean_Å": 2.74}}, "charge_e": null, "moment_μB": 0.2, "cell's_moment_μB": 0.1}, "jump_Å": 2.12, "neighbours_left_behind": 7, "other_atoms_that_moved_over_1_Å": ["Al 1.3", "Al 1.1"], "band": [[0.0, 0.0], [0.2, 1.05], [0.3, 0.68], [0.4, 0.7], [1.1, 1.38], [1.4, 2.24], [2.1, 2.15]], "band's_warnings": ["neb_end_point"], "other_bands'_tops_eV": ["3.29", "2.84 (unfinished)", "3.26 (unfinished)", "3.35 (unfinished)"], "moved_with_spin": false, "rise_in_the_cell's_pressure_from_start_to_top_GPa": 2.14}, "notes_on_the_results": {"doubts": ["The end lies under 0.05 eV below the top, on the band or in the single points, so the guest may fall straight back."]}}, {"cell": 3, "doubts": ["Some of these results are doubtful; see the notes after them."], "barrier_eV": {"PBEsol": 1.87, "RPBE": 2.06}, "end_over_start_eV": {"r²SCAN": 0.02, "PBEsol": -0.34, "RPBE": 0.02}, "log10_of_the_hop's_rate_per_s": {"100 °C": {"r²SCAN": -16.4, "PBEsol": -12.3, "RPBE": -15.0, "spread": 4.1}, "400 °C": {"r²SCAN": -3.1, "PBEsol": -0.8, "RPBE": -2.3, "spread": 2.3}}, "in_r²SCAN": {"start's_distance_from_the_void_Å": 1.9, "at_the_start": {"neighbours": {"N": {"count": 4, "shortest_Å": 1.95, "mean_Å": 2.16}, "Ti": {"count": 9, "shortest_Å": 2.79, "mean_Å": 3.06}}, "charge_e": 1.37, "volume_Å³": 11.5, "moment_μB": 0.0, "cell's_moment_μB": 1.2}, "host_atoms_displaced_over_1_Å_at_the_start": {"N": 1, "Ti": 1}, "rise_in_the_cell's_pressure_on_insertion_GPa": 0.5, "estimated_change_at_a_relaxed_volume_eV": {"solution_energy": -0.01, "barrier": -0.01}, "at_the_top": {"neighbours": {"Al": {"count": 1, "shortest_Å": 3.16, "mean_Å": 3.16}, "N": {"count": 4, "shortest_Å": 1.91, "mean_Å": 2.04}, "Ti": {"count": 8, "shortest_Å": 2.73, "mean_Å": 3.26}}, "charge_e": 1.77, "volume_Å³": 10.5, "moment_μB": 0.1, "cell's_moment_μB": 0.4}, "moving_most_across_the_top": "Ti, 3.0 Å from the guest", "at_the_end": {"neighbours": {"Al": {"count": 1, "shortest_Å": 2.79, "mean_Å": 2.79}, "N": {"count": 5, "shortest_Å": 1.94, "mean_Å": 2.06}, "Ti": {"count": 7, "shortest_Å": 2.72, "mean_Å": 2.92}}, "charge_e": 1.82, "volume_Å³": 8.4, "moment_μB": 0.0, "cell's_moment_μB": 0.3}, "jump_Å": 3.49, "neighbours_left_behind": 10, "other_atoms_that_moved_over_1_Å": ["Ti 2.5"], "band": [[0.0, 0.0], [0.2, 0.56], [0.8, 1.65], [1.4, 2.15], [1.5, 1.03], [2.5, 0.52], [2.7, -0.68], [2.7, -1.14], [3.4, -0.53], [3.4, -0.23], [3.5, -0.02]], "band's_warnings": ["neb_end_point"], "other_bands'_tops_eV": ["2.15", "2.32", "2.32", "2.72 (unfinished)"], "moved_with_spin": false, "rise_in_the_cell's_pressure_from_start_to_top_GPa": 0.24}, "notes_on_the_results": {"doubts": ["Between its ends the band dips 1.1 eV below both, so the barrier isn't that of leaving the lowest state on the way."]}}, {"cell": 3, "solution_energy_eV": {"r²SCAN": -2.41, "PBEsol": -2.87, "RPBE": -1.87}, "barrier_eV": {"r²SCAN": 2.92, "PBEsol": 2.96, "RPBE": 2.58}, "top_over_the_element_eV": {"r²SCAN": 0.51, "PBEsol": 0.09, "RPBE": 0.71}, "end_over_start_eV": {"r²SCAN": 2.87, "PBEsol": 2.8, "RPBE": 2.54}, "log10_of_the_hop's_rate_per_s": {"100 °C": {"r²SCAN": -26.6, "PBEsol": -27.1, "RPBE": -21.9, "spread": 5.2}, "400 °C": {"r²SCAN": -8.7, "PBEsol": -9.0, "RPBE": -6.1, "spread": 2.9}}, "in_r²SCAN": {"start's_distance_from_the_void_Å": 2.4, "at_the_start": {"neighbours": {"Al": {"count": 1, "shortest_Å": 2.96, "mean_Å": 2.96}, "N": {"count": 6, "shortest_Å": 1.89, "mean_Å": 2.12}, "Ti": {"count": 7, "shortest_Å": 2.6, "mean_Å": 3.05}}, "charge_e": 1.88, "volume_Å³": 7.9, "moment_μB": 0.0, "cell's_moment_μB": 0.2}, "host_atoms_displaced_over_1_Å_at_the_start": {"Ti": 2}, "rise_in_the_cell's_pressure_on_insertion_GPa": -0.92, "estimated_change_at_a_relaxed_volume_eV": {"solution_energy": -0.02, "barrier": 0.01}, "at_the_top": {"neighbours": {"Al": {"count": 3, "shortest_Å": 3.13, "mean_Å": 3.18}, "N": {"count": 4, "shortest_Å": 1.9, "mean_Å": 2.2}, "Ti": {"count": 8, "shortest_Å": 2.68, "mean_Å": 3.09}}, "charge_e": 1.53, "volume_Å³": 10.6, "moment_μB": 0.1, "cell's_moment_μB": 0.0}, "moving_most_across_the_top": "Ti, 2.7 Å from the guest", "at_the_end": {"neighbours": {"Al": {"count": 2, "shortest_Å": 2.86, "mean_Å": 2.99}, "N": {"count": 5, "shortest_Å": 1.95, "mean_Å": 2.27}, "Ti": {"count": 8, "shortest_Å": 2.73, "mean_Å": 3.13}}, "charge_e": 1.6, "volume_Å³": 10.3, "moment_μB": 0.1, "cell's_moment_μB": 0.6}, "jump_Å": 2.21, "neighbours_left_behind": 6, "other_atoms_that_moved_over_1_Å": ["Ti 1.3", "Ti 1.3", "Ti 1.2"], "band": [[0.0, 0.0], [0.1, 0.29], [0.2, 0.46], [0.2, 0.51], [1.1, 1.91], [1.9, 2.89], [2.0, 2.71], [1.4, 2.57], [1.7, 2.73], [2.1, 3.06], [2.2, 2.96]], "other_bands'_tops_eV": ["3.40 (unfinished)", "3.99 (unfinished)", "4.05 (unfinished)", "4.06 (unfinished)"], "moved_with_spin": false, "rise_in_the_cell's_pressure_from_start_to_top_GPa": 1.56}}], "run_times": ["a search for paths on the learned potential PET-MAD-S 1.6 (121 atoms): 6,509 s on 16 vCPUs (AMD EPYC).", "r²SCAN relaxations and elastic bands in our DFT code, for a guest in a void, 13 runs (121 atoms): 30 to 139 s each on one H100.", "searches for saddles and their ends with a learned potential, and not DFT, 6 runs (121 atoms): 52 to 116 s each on one shared H100.", "searches for lower electronic states, and single points in r²SCAN, PBEsol and RPBE, in our DFT code, 8 runs (120 to 121 atoms): 37 to 224 s each on one H100.", "a search for paths on the learned potential PET-MAD-S 1.6 (121 atoms): 2,194 s on 4 vCPUs (Intel Xeon).", "r²SCAN relaxation of an element's crystal in our DFT code (2 atoms): 12 s on 8 vCPUs (AMD EPYC).", "PBEsol relaxation of an element's crystal in our DFT code (2 atoms): 8 s on 8 vCPUs (AMD EPYC).", "RPBE relaxation of an element's crystal in our DFT code (2 atoms): 8 s on 8 vCPUs (AMD EPYC).", "searches for lower electronic states, and single points in r²SCAN, PBEsol and RPBE, in our DFT code, 2 runs (120 atoms): 34 to 71 s each on one H200."]}